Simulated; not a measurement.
{"series": "on several surfaces: first Hf(NEt₂)₄ binds at X–H and loses NEt₂ as HNEt₂; and in this step H₂O replaces the grafted group's NEt₂ with OH, releasing HNEt₂", "what_changes": "the surface", "about": "These values are gathered from the members' own records, and the series may have further members that aren't given here. A pair of members is compared in the methods that have both. The methods disagree on it if two put it in opposite orders, each by more than any stated margin, and it's otherwise too close to tell if one is within that margin. Signs are counted likewise. A percentage is null where the mean size is within the margin. Agreement between methods doesn't show that they're right.", "quantities": [{"quantity": "the barrier from the lowest earlier minimum on the surface to the saddle, in eV", "methods_and_checks": ["Plane-wave PAW DFT on slabs in the DFT code, with no zero-point terms. A learned potential proposed the structures, r²SCAN+rVV10 converged them, and any other method is a single point on those. This sort of step missed our check against measurements. Against 4 measured apparent activation energies, of silanes with silica's OH and of water with Al–CH₃, with zero-point terms added, r²SCAN+rVV10 was off by 0.27 eV on average (31% of their mean size), and too low in 2. On the same structures the error was 0.26 eV (30%) in HSE06-D3(BJ), 0.28 eV (33%) in rev-vdW-DF2, 0.48 eV (56%) in RPBE. Of 5 differences over 0.3 eV between those cases, r²SCAN+rVV10 had the right sign in 3, and was off by 0.45 eV (55%) on average. One reference was measured in supercritical CO₂, and one is our slope through two measured rates. No barrier of a metal precursor, or on a nitride, was checked. As a rough test of energies, one molecule's ligand exchanges in r²SCAN+rVV10 released this share of a whole cycle's measured heat, which includes the film's condensation: 72% for Al₂O₃. RPBE has no dispersion term, so can put a state that dispersion binds, as it does a large adsorbed molecule, far too high. The methods' agreement is therefore also counted without it."], "members": [{"member": "hydroxylated monoclinic HfO₂(-111), with 2.3 terminal OH and 2.3 bridging OH per nm²", "note": "Its own record lists a doubt. It counts from the gas bound at another site.", "r²SCAN+rVV10": 1.69, "HSE06-D3(BJ)": 1.74, "rev-vdW-DF2": 1.6, "RPBE": 1.52, "ωB97M-V": 1.83}, {"member": "α-cristobalite SiO₂(101) with 4.9 single silanols per nm²", "note": "Its own record lists a doubt.", "r²SCAN+rVV10": 0.59, "HSE06-D3(BJ)": 0.59, "rev-vdW-DF2": 0.6, "RPBE": 0.38, "ωB97M-V": 0.59}], "agreement": {"margin": 0.03, "all methods but RPBE": {"on_each_member's_sign": {"agree": 2, "disagree": 0}, "on_each_pair's_order": {"agree": 1, "disagree": 0}}, "all methods": {"on_each_member's_sign": {"agree": 2, "disagree": 0}, "on_each_pair's_order": {"agree": 1, "disagree": 0}}, "HSE06-D3(BJ) against r²SCAN+rVV10": {"on_each_member's_sign": {"agree": 2, "disagree": 0}, "on_each_pair's_order": {"agree": 1, "disagree": 0}, "mean_difference": 0.025, "mean_absolute_difference_as_percent_of_the_mean_size": 2.2, "mean_absolute_difference_in_changes_between_members_as_percent_of_their_mean_size": 4.5}, "rev-vdW-DF2 against r²SCAN+rVV10": {"on_each_member's_sign": {"agree": 2, "disagree": 0}, "on_each_pair's_order": {"agree": 1, "disagree": 0}, "mean_difference": -0.04, "mean_absolute_difference_as_percent_of_the_mean_size": 4.4, "mean_absolute_difference_in_changes_between_members_as_percent_of_their_mean_size": 9.1}, "ωB97M-V against r²SCAN+rVV10": {"on_each_member's_sign": {"agree": 2, "disagree": 0}, "on_each_pair's_order": {"agree": 1, "disagree": 0}, "mean_difference": 0.07, "mean_absolute_difference_as_percent_of_the_mean_size": 6.1, "mean_absolute_difference_in_changes_between_members_as_percent_of_their_mean_size": 12.7}, "RPBE against r²SCAN+rVV10": {"on_each_member's_sign": {"agree": 2, "disagree": 0}, "on_each_pair's_order": {"agree": 1, "disagree": 0}, "mean_difference": -0.19, "mean_absolute_difference_as_percent_of_the_mean_size": 16.7, "mean_absolute_difference_in_changes_between_members_as_percent_of_their_mean_size": 3.6}}}, {"quantity": "the largest rise on the whole way from the reactants to the products, any desorption included, in eV", "methods_and_checks": ["Plane-wave PAW DFT on slabs in the DFT code, with no zero-point terms. A learned potential proposed the structures, r²SCAN+rVV10 converged them, and any other method is a single point on those. This sort of step missed our check against measurements. Against 4 measured apparent activation energies, of silanes with silica's OH and of water with Al–CH₃, with zero-point terms added, r²SCAN+rVV10 was off by 0.27 eV on average (31% of their mean size), and too low in 2. On the same structures the error was 0.26 eV (30%) in HSE06-D3(BJ), 0.28 eV (33%) in rev-vdW-DF2, 0.48 eV (56%) in RPBE. Of 5 differences over 0.3 eV between those cases, r²SCAN+rVV10 had the right sign in 3, and was off by 0.45 eV (55%) on average. One reference was measured in supercritical CO₂, and one is our slope through two measured rates. No barrier of a metal precursor, or on a nitride, was checked. As a rough test of energies, one molecule's ligand exchanges in r²SCAN+rVV10 released this share of a whole cycle's measured heat, which includes the film's condensation: 72% for Al₂O₃. RPBE has no dispersion term, so can put a state that dispersion binds, as it does a large adsorbed molecule, far too high. The methods' agreement is therefore also counted without it."], "members": [{"member": "hydroxylated monoclinic HfO₂(-111), with 2.3 terminal OH and 2.3 bridging OH per nm²", "note": "Its own record lists a doubt. It counts from the gas bound at another site.", "r²SCAN+rVV10": 1.69, "HSE06-D3(BJ)": 1.74, "rev-vdW-DF2": 1.6, "RPBE": 1.52, "ωB97M-V": 1.83}, {"member": "α-cristobalite SiO₂(101) with 4.9 single silanols per nm²", "note": "Its own record lists a doubt.", "r²SCAN+rVV10": 0.73, "HSE06-D3(BJ)": 0.64, "rev-vdW-DF2": 0.65, "RPBE": 0.38, "ωB97M-V": 0.8}], "agreement": {"margin": 0.03, "all methods but RPBE": {"on_each_member's_sign": {"agree": 2, "disagree": 0}, "on_each_pair's_order": {"agree": 1, "disagree": 0}}, "all methods": {"on_each_member's_sign": {"agree": 2, "disagree": 0}, "on_each_pair's_order": {"agree": 1, "disagree": 0}}, "HSE06-D3(BJ) against r²SCAN+rVV10": {"on_each_member's_sign": {"agree": 2, "disagree": 0}, "on_each_pair's_order": {"agree": 1, "disagree": 0}, "mean_difference": -0.02, "mean_absolute_difference_as_percent_of_the_mean_size": 5.8, "mean_absolute_difference_in_changes_between_members_as_percent_of_their_mean_size": 14.6}, "rev-vdW-DF2 against r²SCAN+rVV10": {"on_each_member's_sign": {"agree": 2, "disagree": 0}, "on_each_pair's_order": {"agree": 1, "disagree": 0}, "mean_difference": -0.085, "mean_absolute_difference_as_percent_of_the_mean_size": 7.0, "mean_absolute_difference_in_changes_between_members_as_percent_of_their_mean_size": 1.0}, "ωB97M-V against r²SCAN+rVV10": {"on_each_member's_sign": {"agree": 2, "disagree": 0}, "on_each_pair's_order": {"agree": 1, "disagree": 0}, "mean_difference": 0.105, "mean_absolute_difference_as_percent_of_the_mean_size": 8.7, "mean_absolute_difference_in_changes_between_members_as_percent_of_their_mean_size": 7.3}, "RPBE against r²SCAN+rVV10": {"on_each_member's_sign": {"agree": 2, "disagree": 0}, "on_each_pair's_order": {"agree": 1, "disagree": 0}, "mean_difference": -0.26, "mean_absolute_difference_as_percent_of_the_mean_size": 21.5, "mean_absolute_difference_in_changes_between_members_as_percent_of_their_mean_size": 18.8}}}, {"quantity": "the saddle's energy from the gas, in eV", "methods_and_checks": ["Plane-wave PAW DFT on slabs in the DFT code, with no zero-point terms. A learned potential proposed the structures, r²SCAN+rVV10 converged them, and any other method is a single point on those. This sort of step missed our check against measurements. Against 4 measured apparent activation energies, of silanes with silica's OH and of water with Al–CH₃, with zero-point terms added, r²SCAN+rVV10 was off by 0.27 eV on average (31% of their mean size), and too low in 2. On the same structures the error was 0.26 eV (30%) in HSE06-D3(BJ), 0.28 eV (33%) in rev-vdW-DF2, 0.48 eV (56%) in RPBE. Of 5 differences over 0.3 eV between those cases, r²SCAN+rVV10 had the right sign in 3, and was off by 0.45 eV (55%) on average. One reference was measured in supercritical CO₂, and one is our slope through two measured rates. No barrier of a metal precursor, or on a nitride, was checked. As a rough test of energies, one molecule's ligand exchanges in r²SCAN+rVV10 released this share of a whole cycle's measured heat, which includes the film's condensation: 72% for Al₂O₃. RPBE has no dispersion term, so can put a state that dispersion binds, as it does a large adsorbed molecule, far too high. The methods' agreement is therefore also counted without it."], "members": [{"member": "hydroxylated monoclinic HfO₂(-111), with 2.3 terminal OH and 2.3 bridging OH per nm²", "note": "Its own record lists a doubt.", "r²SCAN+rVV10": 0.37, "HSE06-D3(BJ)": 0.54, "rev-vdW-DF2": 0.46, "RPBE": 1.02, "ωB97M-V": 0.52}, {"member": "α-cristobalite SiO₂(101) with 4.9 single silanols per nm²", "note": "Its own record lists a doubt.", "r²SCAN+rVV10": -0.25, "HSE06-D3(BJ)": -0.22, "rev-vdW-DF2": -0.19, "RPBE": 0.0, "ωB97M-V": -0.15}], "agreement": {"margin": 0.03, "all methods but RPBE": {"on_each_member's_sign": {"agree": 2, "disagree": 0}, "on_each_pair's_order": {"agree": 1, "disagree": 0}}, "all methods": {"on_each_member's_sign": {"agree": 1, "disagree": 0, "too_close_to_tell": 1}, "on_each_pair's_order": {"agree": 1, "disagree": 0}}, "HSE06-D3(BJ) against r²SCAN+rVV10": {"on_each_member's_sign": {"agree": 2, "disagree": 0}, "on_each_pair's_order": {"agree": 1, "disagree": 0}, "mean_difference": 0.1, "mean_absolute_difference_as_percent_of_the_mean_size": 32.3, "mean_absolute_difference_in_changes_between_members_as_percent_of_their_mean_size": 22.6}, "rev-vdW-DF2 against r²SCAN+rVV10": {"on_each_member's_sign": {"agree": 2, "disagree": 0}, "on_each_pair's_order": {"agree": 1, "disagree": 0}, "mean_difference": 0.075, "mean_absolute_difference_as_percent_of_the_mean_size": 24.2, "mean_absolute_difference_in_changes_between_members_as_percent_of_their_mean_size": 4.8}, "ωB97M-V against r²SCAN+rVV10": {"on_each_member's_sign": {"agree": 2, "disagree": 0}, "on_each_pair's_order": {"agree": 1, "disagree": 0}, "mean_difference": 0.125, "mean_absolute_difference_as_percent_of_the_mean_size": 40.3, "mean_absolute_difference_in_changes_between_members_as_percent_of_their_mean_size": 8.1}, "RPBE against r²SCAN+rVV10": {"on_each_member's_sign": {"agree": 1, "disagree": 0, "too_close_to_tell": 1}, "on_each_pair's_order": {"agree": 1, "disagree": 0}, "mean_difference": 0.45, "mean_absolute_difference_as_percent_of_the_mean_size": 145.2, "mean_absolute_difference_in_changes_between_members_as_percent_of_their_mean_size": 64.5}}}, {"quantity": "the adsorption energy, in eV", "methods_and_checks": ["Plane-wave PAW DFT on slabs in the DFT code, with no zero-point terms. A learned potential proposed the structures, r²SCAN+rVV10 converged them, and any other method is a single point on those. This sort of step missed our check against measurements. Against 4 measured apparent activation energies, of silanes with silica's OH and of water with Al–CH₃, with zero-point terms added, r²SCAN+rVV10 was off by 0.27 eV on average (31% of their mean size), and too low in 2. On the same structures the error was 0.26 eV (30%) in HSE06-D3(BJ), 0.28 eV (33%) in rev-vdW-DF2, 0.48 eV (56%) in RPBE. Of 5 differences over 0.3 eV between those cases, r²SCAN+rVV10 had the right sign in 3, and was off by 0.45 eV (55%) on average. One reference was measured in supercritical CO₂, and one is our slope through two measured rates. No barrier of a metal precursor, or on a nitride, was checked. As a rough test of energies, one molecule's ligand exchanges in r²SCAN+rVV10 released this share of a whole cycle's measured heat, which includes the film's condensation: 72% for Al₂O₃. RPBE has no dispersion term, so can put a state that dispersion binds, as it does a large adsorbed molecule, far too high. The methods' agreement is therefore also counted without it."], "members": [{"member": "hydroxylated monoclinic HfO₂(-111), with 2.3 terminal OH and 2.3 bridging OH per nm²", "note": "Its own record lists a doubt.", "r²SCAN+rVV10": -1.32, "HSE06-D3(BJ)": -1.2, "rev-vdW-DF2": -1.13, "RPBE": -0.5, "ωB97M-V": -1.31}, {"member": "α-cristobalite SiO₂(101) with 4.9 single silanols per nm²", "note": "Its own record lists a doubt.", "r²SCAN+rVV10": -0.84, "HSE06-D3(BJ)": -0.81, "rev-vdW-DF2": -0.79, "RPBE": -0.39, "ωB97M-V": -0.74}], "agreement": {"margin": 0.03, "all methods but RPBE": {"on_each_member's_sign": {"agree": 2, "disagree": 0}, "on_each_pair's_order": {"agree": 1, "disagree": 0}}, "all methods": {"on_each_member's_sign": {"agree": 2, "disagree": 0}, "on_each_pair's_order": {"agree": 1, "disagree": 0}}, "HSE06-D3(BJ) against r²SCAN+rVV10": {"on_each_member's_sign": {"agree": 2, "disagree": 0}, "on_each_pair's_order": {"agree": 1, "disagree": 0}, "mean_difference": 0.075, "mean_absolute_difference_as_percent_of_the_mean_size": 6.9, "mean_absolute_difference_in_changes_between_members_as_percent_of_their_mean_size": 18.8}, "rev-vdW-DF2 against r²SCAN+rVV10": {"on_each_member's_sign": {"agree": 2, "disagree": 0}, "on_each_pair's_order": {"agree": 1, "disagree": 0}, "mean_difference": 0.12, "mean_absolute_difference_as_percent_of_the_mean_size": 11.1, "mean_absolute_difference_in_changes_between_members_as_percent_of_their_mean_size": 29.2}, "ωB97M-V against r²SCAN+rVV10": {"on_each_member's_sign": {"agree": 2, "disagree": 0}, "on_each_pair's_order": {"agree": 1, "disagree": 0}, "mean_difference": 0.055, "mean_absolute_difference_as_percent_of_the_mean_size": 5.1, "mean_absolute_difference_in_changes_between_members_as_percent_of_their_mean_size": 18.7}, "RPBE against r²SCAN+rVV10": {"on_each_member's_sign": {"agree": 2, "disagree": 0}, "on_each_pair's_order": {"agree": 1, "disagree": 0}, "mean_difference": 0.635, "mean_absolute_difference_as_percent_of_the_mean_size": 58.8, "mean_absolute_difference_in_changes_between_members_as_percent_of_their_mean_size": 77.1}}}, {"quantity": "the reaction energy, in eV", "methods_and_checks": ["Plane-wave PAW DFT on slabs in the DFT code, with no zero-point terms. A learned potential proposed the structures, r²SCAN+rVV10 converged them, and any other method is a single point on those. This sort of step missed our check against measurements. Against 4 measured apparent activation energies, of silanes with silica's OH and of water with Al–CH₃, with zero-point terms added, r²SCAN+rVV10 was off by 0.27 eV on average (31% of their mean size), and too low in 2. On the same structures the error was 0.26 eV (30%) in HSE06-D3(BJ), 0.28 eV (33%) in rev-vdW-DF2, 0.48 eV (56%) in RPBE. Of 5 differences over 0.3 eV between those cases, r²SCAN+rVV10 had the right sign in 3, and was off by 0.45 eV (55%) on average. One reference was measured in supercritical CO₂, and one is our slope through two measured rates. No barrier of a metal precursor, or on a nitride, was checked. As a rough test of energies, one molecule's ligand exchanges in r²SCAN+rVV10 released this share of a whole cycle's measured heat, which includes the film's condensation: 72% for Al₂O₃. RPBE has no dispersion term, so can put a state that dispersion binds, as it does a large adsorbed molecule, far too high. The methods' agreement is therefore also counted without it."], "members": [{"member": "hydroxylated monoclinic HfO₂(-111), with 2.3 terminal OH and 2.3 bridging OH per nm²", "note": "Its own record lists a doubt.", "r²SCAN+rVV10": -1.17, "HSE06-D3(BJ)": -1.06, "rev-vdW-DF2": -1.21, "RPBE": -2.44, "ωB97M-V": -1.08}, {"member": "α-cristobalite SiO₂(101) with 4.9 single silanols per nm²", "note": "Its own record lists a doubt.", "r²SCAN+rVV10": -0.59, "HSE06-D3(BJ)": -0.57, "rev-vdW-DF2": -0.58, "RPBE": -1.47, "ωB97M-V": -0.52}], "agreement": {"margin": 0.03, "all methods but RPBE": {"on_each_member's_sign": {"agree": 2, "disagree": 0}, "on_each_pair's_order": {"agree": 1, "disagree": 0}}, "all methods": {"on_each_member's_sign": {"agree": 2, "disagree": 0}, "on_each_pair's_order": {"agree": 1, "disagree": 0}}, "HSE06-D3(BJ) against r²SCAN+rVV10": {"on_each_member's_sign": {"agree": 2, "disagree": 0}, "on_each_pair's_order": {"agree": 1, "disagree": 0}, "mean_difference": 0.065, "mean_absolute_difference_as_percent_of_the_mean_size": 7.4, "mean_absolute_difference_in_changes_between_members_as_percent_of_their_mean_size": 15.5}, "rev-vdW-DF2 against r²SCAN+rVV10": {"on_each_member's_sign": {"agree": 2, "disagree": 0}, "on_each_pair's_order": {"agree": 1, "disagree": 0}, "mean_difference": -0.015, "mean_absolute_difference_as_percent_of_the_mean_size": 2.8, "mean_absolute_difference_in_changes_between_members_as_percent_of_their_mean_size": 8.6}, "ωB97M-V against r²SCAN+rVV10": {"on_each_member's_sign": {"agree": 2, "disagree": 0}, "on_each_pair's_order": {"agree": 1, "disagree": 0}, "mean_difference": 0.08, "mean_absolute_difference_as_percent_of_the_mean_size": 9.1, "mean_absolute_difference_in_changes_between_members_as_percent_of_their_mean_size": 3.4}, "RPBE against r²SCAN+rVV10": {"on_each_member's_sign": {"agree": 2, "disagree": 0}, "on_each_pair's_order": {"agree": 1, "disagree": 0}, "mean_difference": -1.07, "mean_absolute_difference_as_percent_of_the_mean_size": 122.2, "mean_absolute_difference_in_changes_between_members_as_percent_of_their_mean_size": 67.2}}}]}